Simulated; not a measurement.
{"formula": "AlPO4", "space_group": "P6_222", "property": "lattice thermal conductivity", "of": {"temperature_K": 300}, "method": {"name": "harmonic phonons by finite displacements in r²SCAN", "program": "Our DFT code for the forces and phonopy 4.13 for the interpolation, with our own scripts for the force constants and sums", "known_error": "In our tests of r²SCAN, 11 of 136 crystals with a measured structure had an imaginary mode, and in 7 crystals whose lowest mode was at 20i to 73i cm⁻¹, VASP's lay within 9 cm⁻¹ of it."}, "notes": ["The remaining notes are on the crystal's structure and ground state.", "A real form can lie above another if it is made at high pressure or temperature. DFT can also misrank two forms, as r²SCAN puts rutile above anatase, and hcp Co above bcc.", "The gap in r²SCAN is typically 20 to 30% too narrow, by our tests."], "caution": "Some of these results are doubtful; see the notes after them.", "structure": {"cell": {"a": 5.122, "c": 11.27}, "sites": [["Al", "3c", 0.5, 0, 0], ["P", "3d", 0.5, 0, 0.5], ["O", "12k", 0.1939, 0.4203, 0.2441]], "relaxed_in": "r²SCAN", "starting_structure": "a measured one from the Crystallography Open Database"}, "values": {"conductivity_W_per_m_K": null}, "ground_state": {"method": "r²SCAN", "program": "our DFT code", "energy_above_hull_meV_per_atom": 14, "magnetic_order": "none"}, "notes_on_the_results": {"notes": ["No conductivity was calculated, since the Boltzmann equation needs every phonon to be real.", "There are imaginary modes at 4 of the 4 wavevectors that were calculated. The lowest calculated mode is 75i cm⁻¹ at Γ. It has 90% of its kinetic energy on O. O moves furthest. So the crystal would distort at 0 K, unless zero-point motion prevents it. Heat can make such a structure stable, which harmonic phonons can't show.", "The remaining notes are on the crystal's structure and ground state.", "Its volume ends 5% larger than in the measured structure from which it began, which is beyond the usual error.", "The crystal lies 14 meV per atom above another structure of this formula, a measured one (COD 9010367) in space group P3_121."]}, "run_times": {"this_property": ["Our DFT code, r²SCAN single point (18 atoms, 72 k-points): 16 s on 4 vCPUs (AMD EPYC).", "Our DFT code, r²SCAN single point, 44 runs: from 8 s (18 atoms, 72 k-points) to 19 s (36 atoms, 36 k-points) on 16 vCPUs (AMD EPYC), summing to 9.6 min.", "Our DFT code, r²SCAN DFPT permittivity and Born charges with their ground state (18 atoms, 50 k-points, further k-points of its own for the field's response): 10 s on 16 vCPUs (AMD EPYC).", "phonopy, phonon spectrum and thermal properties from given force constants (18 atoms): 4 s on 4 vCPUs (AMD EPYC).", "phonopy, phonon density of states from given force constants (18 atoms): 3 s on 4 vCPUs (AMD EPYC).", "Together these used 2.6 vCPU-hours."]}}